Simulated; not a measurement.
{"subject": "Diffusion of one Ru adatom on Ir(111) with a quarter monolayer of Cl", "series": ["Adatoms on Ir(111) with a quarter monolayer of Cl, in which the adatom changes", "Ru adatoms on Ir(111), with a quarter monolayer of an adsorbate, in which the adsorbate changes"], "substrate": "The cell has Ir₆₄Cl₄ and one adatom, in 10.83 × 10.83 Å at 60°, and is 23.7 Å high. It was cut from the fcc crystal (a = 3.830 Å in PBEsol), with close-packed rows along x, and its lowest 32 atoms are held. The added element's arrangement is a chosen model, p(2×2) and begun in the fcc hollows, and wasn't compared with others, such as mixed, clustered or misfitted ones. The clean slab was relaxed in each semilocal method, also from one random shake, which found nothing lower by over 0.02 eV. No other reconstruction was tried, whatever the real face does.", "method": {"PBEsol": "Plane-wave PAW in the DFT code, with a cutoff of 420 eV (the middle of a smooth one), 3 × 3 k-points centred on Γ, Gaussian smearing of 0.15 eV extrapolated to zero, and a dipole correction. Spin is collinear, with a free moment. Each site and saddle is converged to 0.03 eV/Å on DFT's own forces, and each saddle's DFT curvature along its path is negative or nearly zero, unless a doubt says otherwise. Forces had an SCF tolerance of 1e-6 eV an atom, which is looser than the default. Each energy had the default, and the program's search for lower electronic states. In a magnetic slab that search keeps the order of the slab's moments.", "r²SCAN+rVV10": "Converged in the same way at its own lattice constant (+0.1%), with a cutoff of 570 eV. PBEsol's points didn't give its barriers, so it had a search of its own, from those paths.", "RPBE": "Converged in the same way at its own lattice constant (+1.5%), with a cutoff of 420 eV. PBEsol's points didn't give its barriers, so it had a search of its own, from those paths.", "search": "The learned potential PET-MAD-S v1.6.0 and then PET-OMAD-S v1.0.0, corrected to this case's 84 PBEsol points, proposed the structures. From 10 unlike places it found 5 sites and traced 12 paths between sites. Exchange with the surface's atoms isn't covered. Every energy here is DFT's, but which sites a saddle joins, and the stability of each point in other directions, rest on that corrected potential.", "left_out": "The energies have no zero-point or thermal part, and no spin–orbit coupling. The cell is neutral, and the surface has no defects but those named."}, "known_errors": ["No measurement on a strained, capped, alloyed or partly covered metal was compared. Against 87 measured barriers on flat faces, mostly of metals, r²SCAN+rVV10's median error is 26% (0.08 eV), more often too high than too low, which misses our mark of 20%. Between cases that share an adatom or a substrate and differ by over 0.1 eV, it has the right order in 169 of 186 pairs, with a mean error of 47% of the mean difference. The measurements have errors too, and those of different laboratories sometimes differ severalfold. On the 67 that all three have, the median errors are 25% in r²SCAN+rVV10, 26% in PBEsol and 19% in RPBE.", "Against 26 measured adsorption energies of metal atoms, nearly all on metals, r²SCAN+rVV10's median error is 26% (0.53 eV; always guessing the measured median gives 15%), and it binds too strongly in 21. That misses our mark of 10%.", "A harder search from other starts, begun on another potential, was made for 24 random cases of this sort. It changed none of 31 barriers by over 0.03 eV, and 2 more had a value in only one of the searches. Rearranged structures are only met by chance, and it met one over 0.1 eV below the usual search's lowest in 1 of those cases. In one its lowest site was 1.6 eV (20%) higher.", "In 15 random cases on flat metals, two more layers with a finer k-mesh and more vacuum changed barriers by a mean of 0.01 eV (2% of their mean size) and at most 0.03 eV, and adsorption energies by a mean of 0.04 eV (1% or less of their mean size) and at most 0.14 eV. In 1 case the larger cell gave no barrier. In one more the two cells' lowest sites were unlike structures, 2.8 eV apart.", "In 11 random cases on flat metals, a wider cell changed barriers by a mean of 0.01 eV (3% of their mean size) and at most 0.07 eV, and adsorption energies by a mean of 0.04 eV (1% of their mean size) and at most 0.11 eV. In one more the two cells' lowest sites were unlike structures, 1.1 eV apart."], "meanings": "An adsorption energy is from the clean slab and the free atom, and is negative where the atom binds. A barrier for hopping is the highest saddle on the lowest route that was found from the adatom's lowest site to a copy of it, less that site's energy. A structure counts as rearranged, and not as a site, if an atom of the slab has left its place, or if the adatom lies over 2 Å below where it would touch the slab from above (by covalent radii). The capping Cl isn't counted in that height, so a site may lie between the caps or under them. At a site the Cl may have moved to the next hollow, but not off the slab.", "doubts": ["Some of these results are doubtful; see the notes after them."], "energies_eV": {"barrier for hopping, in the easiest direction": {"PBEsol": 0.452, "r²SCAN+rVV10": 0.638}, "adsorption energy": {"PBEsol": -6.754, "r²SCAN+rVV10": -5.801, "RPBE": -5.462}, "adsorption energy in the rearranged structure": {"PBEsol": -6.804}}, "not_found": ["RPBE has no barrier for hopping in the easiest direction, as it didn't converge on a saddle at the top of the path."], "agreement_between_methods": ["The barrier for hopping spans 0.186 eV among these 2 methods, or 34% of their mean size.", "The adsorption energy spans 1.292 eV among these 3 methods, or 22% of their mean size.", "They agree on the sign of each energy that more than one of them gives."], "routes_in_PBEsol": {"barrier for hopping, in the easiest direction": "Routes of this height span the whole plane. On the corrected potential one of them has 9 moves, of 0.0, 1.3, 0.0, 0.7, 0.7, 0.0, 2.7, 0.7 and 0.7 Å, and advances by (-2.7, -4.7) Å. A move of under 0.3 Å is the surface's own rearrangement, such as a dimer's flip. At its highest saddle it is mostly the surface's atoms that move."}, "sites_and_saddles_in_PBEsol": {"lowest site": {"nearest_neighbours_A": "1 Cl at 2.25, 1 Cl at 2.26, 1 Ir at 2.37, 1 Ir at 2.38", "height_over_the_clean_slab's_outermost_atom_A": -0.03, "most_displaced_atom_of_the_slab": "Cl, by 1.80 Å, with its neighbours 1 Ru at 2.25, 1 Ir at 2.49 Å", "adatom's_Bader_charge_e": 0.54, "adatom's_Hirshfeld_moment_muB": 0.0, "change_in_the_work_function_eV": 0.09, "atoms_around_the_adatom_A": "Ru 0.00 0.00 0.00; Cl -1.84 -1.08 0.71; Cl 1.86 1.08 0.69; Ir -0.75 1.28 -1.85; Ir 0.69 -1.29 -1.87; Ir 2.03 1.19 -1.76; Ir -2.05 -1.20 -1.77; Ir -3.39 1.16 -1.88; Ir 3.40 -1.17 -1.88; Ir 0.67 3.53 -1.90; Ir -0.71 -3.56 -1.90; Ir 0.68 0.39 -4.05"}, "saddle of the hop": {"energy_over_the_lowest_site_eV": 0.452, "nearest_neighbours_A": "1 Cl at 2.20, 1 Ir at 2.40, 1 Ir at 2.44, 1 Ir at 2.45", "height_over_the_clean_slab's_outermost_atom_A": -0.08, "most_displaced_atom_of_the_slab": "Cl, by 2.40 Å, with its neighbours 1 Ru at 2.20 Å", "adatom's_Bader_charge_e": 0.6, "adatom's_Hirshfeld_moment_muB": 0.0, "change_in_the_work_function_eV": 0.93, "adatom's_rough_share_of_the_motion_along_the_path": 0.0, "atoms_around_the_adatom_A": "Ru 0.00 0.00 0.00; Cl -0.28 0.37 2.15; Ir 1.33 0.87 -1.79; Ir -0.12 -1.65 -1.80; Ir -1.50 0.84 -1.74; Cl 2.15 -1.32 0.55; Ir 2.61 -1.58 -1.75; Cl -3.17 -1.73 0.49; Ir -0.11 3.17 -1.84; Ir -2.84 -1.58 -1.79; Ir -0.11 0.01 -4.01"}, "rearranged structure": {"energy_over_the_lowest_site_eV": -0.051, "nearest_neighbours_A": "1 Cl at 2.25, 1 Cl at 2.26, 2 Ir at 2.37", "height_over_the_clean_slab's_outermost_atom_A": -0.05, "most_displaced_atom_of_the_slab": "Cl, by 2.00 Å, with its neighbours 1 Ir at 2.42, 1 Ir at 2.43 Å", "adatom's_Bader_charge_e": 0.54, "adatom's_Hirshfeld_moment_muB": 0.0, "change_in_the_work_function_eV": 0.18, "atoms_around_the_adatom_A": "Ru 0.00 0.00 0.00; Cl -1.84 -1.07 0.72; Cl 1.85 1.10 0.70; Ir 0.71 -1.33 -1.83; Ir -0.78 1.30 -1.83; Ir 2.00 1.19 -1.73; Ir -2.06 -1.19 -1.75; Ir 3.37 -1.22 -1.83; Ir -3.40 1.18 -1.85; Ir 0.65 3.54 -1.88; Ir -0.71 -3.55 -1.88; Ir 0.66 0.39 -4.01"}}, "in_the_other_searches": {"r²SCAN+rVV10": {"lowest site": {"nearest_neighbours_A": "1 Cl at 2.27, 1 Cl at 2.28, 2 Ir at 2.38", "size_of_the_adatom's_moment_muB": 0.0}, "saddle of the easiest hop": {"nearest_neighbours_A": "1 Cl at 2.22, 1 Ir at 2.39, 1 Ir at 2.42, 1 Ir at 2.85", "size_of_the_adatom's_moment_muB": 1.85}}, "RPBE": {"lowest site": {"nearest_neighbours_A": "1 Cl at 2.28, 1 Cl at 2.30, 2 Ir at 2.41", "size_of_the_adatom's_moment_muB": 0.0}}}, "clean_surface": {"work_function_eV": {"PBEsol": 4.87, "r²SCAN+rVV10": 5.05, "RPBE": 4.98}, "largest_Hirshfeld_moment_of_an_atom_muB": {"PBEsol": 0.0, "r²SCAN+rVV10": 0.41, "RPBE": 0.0}}, "free_atom": {"moment_muB": {"PBEsol": 4.0, "r²SCAN+rVV10": 4.0, "RPBE": 4.0}}, "notes_on_the_results": {"doubts": ["The search in PBEsol ended with a site or path that DFT hadn't converged and that might change a barrier.", "In PBEsol the routes are those of an earlier round of the search. The last round's corrected potential lost one of them, or put its site or top at a point that DFT hadn't converged, within 0.1 eV.", "r²SCAN+rVV10 converged on a lower saddle than the one given, which the search's last paths don't include, so it may have missed a lower route.", "r²SCAN+rVV10 converged on a lower minimum than the one given, which the search's last paths don't include, so it may have missed a lower site.", "RPBE converged on a lower minimum than the one given, which the search's last paths don't include, so it may have missed a lower site.", "The search met a structure in which the atom has gone beneath the surface, or displaced or reacted with its atoms, and which is 0.05 eV lower in PBEsol and 0.08 eV lower in r²SCAN+rVV10. So any barriers are those of a metastable adatom, and the barrier to that structure, which wasn't calculated, may be lower.", "In r²SCAN+rVV10 and RPBE a path between sites that is lower than the hop leads down into a rearranged structure, on the corrected potential. It wasn't counted as a hop, so the atom may well sink or react before it hops, and no rates are given.", "At the saddle of the hop one Ir–Cl bond has gone from 2.47 to 4.10 Å, with that Cl 2.20 Å from the adatom. So that barrier is of a move that breaks or stretches such a bond, and only the corrected potential says that it's remade afterwards.", "The clean slab is magnetic in r²SCAN+rVV10 (up to 0.41 μB on an atom), but not in PBEsol and RPBE. That magnetism may be an error of the functional, which its values then carry."]}, "run_times": ["r²SCAN+rVV10 relaxation of a bulk metal in the DFT code (1 atoms): 12 s on 8 vCPUs (AMD EPYC).", "r²SCAN+rVV10 relaxation of a clean slab (68 atoms): 1,620 s on 16 vCPUs (AMD EPYC).", "PBEsol relaxation of a bulk metal in the DFT code (1 atoms): 8 s on 8 vCPUs (AMD EPYC).", "PBEsol relaxation of a clean slab, 2 runs (68 atoms): 102 to 340 s each on 16 vCPUs (Intel Xeon).", "search for sites and paths on the learned potential PET-MAD-S v1.6.0 (69 atoms): 5,010 s on 8 vCPUs (AMD EPYC).", "PBEsol single points that steer the search in the DFT code, 23 runs (69 atoms): 69 to 641 s each on 16 vCPUs (AMD EPYC, AMD EPYC 9755, Intel Xeon, Intel Xeon 6975P-C).", "search for sites and paths on the learned potential PET-OMAD-S v1.0.0, corrected to the DFT points so far, 6 runs (69 atoms): 317 to 1,823 s each on 16 vCPUs (AMD EPYC, Intel Xeon).", "PBEsol points that settle a minimum, and its search for lower states, in the DFT code, 3 runs (69 atoms): 491 to 800 s each on 16 vCPUs (Intel Xeon, Intel Xeon 6975P-C).", "PBEsol points that settle a saddle, and its search for lower states, in the DFT code, 7 runs (69 atoms): 252 to 2,095 s each on 16 vCPUs (AMD EPYC, AMD EPYC 9755, Intel Xeon, Intel Xeon 6975P-C).", "search for sites and paths on the learned potential PET-OMAD-S v1.0.0, corrected to the DFT points so far, 12 runs (69 atoms): 251 to 1,875 s each on 8 vCPUs (AMD EPYC, Intel Xeon).", "PBEsol single point of a clean slab, with the search for lower states, in the DFT code (68 atoms): 247 s on 16 vCPUs (AMD EPYC).", "PBEsol states of a free atom in the DFT code (1 atoms): 14 s on 8 vCPUs (AMD EPYC).", "r²SCAN+rVV10 single point of a clean slab, with the search for lower states, in the DFT code (68 atoms): 1,183 s on 16 vCPUs (AMD EPYC).", "r²SCAN+rVV10 states of a free atom in the DFT code (1 atoms): 60 s on 8 vCPUs (AMD EPYC).", "r²SCAN+rVV10 points that settle a minimum, and its search for lower states, in the DFT code (69 atoms): 2,697 s on 16 vCPUs (Intel Xeon 6975P-C).", "r²SCAN+rVV10 points that settle a saddle, and its search for lower states, in the DFT code (69 atoms): 1,491 s on 16 vCPUs (Intel Xeon 6975P-C).", "r²SCAN+rVV10 points that settle a saddle, and its search for lower states, in the DFT code, 6 runs (69 atoms): 56 to 184 s each on one H100.", "r²SCAN+rVV10 single points that steer the search in the DFT code, 25 runs (69 atoms): 23 to 58 s each on one H100.", "r²SCAN+rVV10 points that settle a minimum, and its search for lower states, in the DFT code, 7 runs (69 atoms): 84 to 182 s each on one H100.", "RPBE relaxation of a bulk metal in the DFT code (1 atoms): 9 s on 8 vCPUs (AMD EPYC).", "RPBE relaxation of a clean slab, 2 runs (68 atoms): 87 to 258 s each on 16 vCPUs (AMD EPYC, Intel Xeon).", "RPBE single point of a clean slab, with the search for lower states, in the DFT code (68 atoms): 279 s on 16 vCPUs (AMD EPYC).", "RPBE states of a free atom in the DFT code (1 atoms): 16 s on 8 vCPUs (AMD EPYC).", "RPBE points that settle a minimum, and its search for lower states, in the DFT code, 16 runs (69 atoms): 446 to 4,306 s each on 16 vCPUs (AMD EPYC, Intel Xeon).", "RPBE points that settle a saddle, and its search for lower states, in the DFT code, 21 runs (69 atoms): 282 to 3,115 s each on 16 vCPUs (AMD EPYC, AMD EPYC 9755, Intel Xeon).", "search for sites and paths on the learned potential PET-OMat-S v1.0.0, corrected to the DFT points so far, 3 runs (69 atoms): 548 to 2,087 s each on 8 vCPUs (AMD EPYC).", "RPBE single points that steer the search in the DFT code, 50 runs (69 atoms): 75 to 497 s each on 16 vCPUs (AMD EPYC, AMD EPYC 9755, Intel Xeon, Intel Xeon 6975P-C).", "search for sites and paths on the learned potential PET-OMat-S v1.0.0, corrected to the DFT points so far, 10 runs (69 atoms): 319 to 1,438 s each on 16 vCPUs (AMD EPYC, Intel Xeon).", "PBEsol points that settle a minimum, and its search for lower states, in the DFT code (69 atoms): 52 s on one H100."]}